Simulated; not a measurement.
{"formula": "LiLa4CuO8", "space_group": "Cmmm", "property": "surface energy and band edges", "of": {"face": "(1 1 0)", "terminations": ["Li, with La at 0.67 Å beneath it as cut", "La, with O at 0.20 Å and 2 O at 0.59 Å beneath it as cut"]}, "method": {"name": "r²SCAN on a slab", "program": "dft"}, "notes": ["The cut breaks 21.4 La–O (2.61 to 2.71 Å) and 8.0 Li–O (1.91 to 2.36 Å) bonds per nm², for the two new faces together.", "The slab's two sides differ, so its energy and stress are their means, and any pair of numbers is in the order of the terminations.", "The slab is bare and stoichiometric. A learned potential (PET-OMat) chose its cut.", "The remaining notes are on the crystal's structure and ground state.", "In our tests on oxides and fluorides of Cu or Ag that is beyond divalent, the gap in r²SCAN was typically 45 to 65% narrower than HSE06's, which may itself be too wide."], "caution": "Some of these results are doubtful; see the notes after them.", "values": {"mean_surface_energy_J_per_m2": null, "ionisation_energy_eV": null, "electron_affinity_eV": null}, "structure": {"cell": {"a": 5.267, "b": 13.195, "c": 5.259}, "sites": [["Li", "2a", 0, 0, 0], ["La", "4i", 0, 0.3609, 0], ["La", "4j", 0, 0.1377, 0.5], ["Cu", "2c", 0.5, 0, 0.5], ["O", "4i", 0, 0.1785, 0], ["O", "4j", 0, 0.3149, 0.5], ["O", "8o", 0.2578, 0, 0.2561]], "relaxed_in": "r²SCAN", "starting_structure": "a measured one from the Crystallography Open Database", "slab": {"atoms": 70, "thickness_A": 24.5, "surface_cell": {"a": 5.26, "b": 7.1, "gamma": 90.0}}}, "ground_state": {"method": "r²SCAN", "program": "dft", "energy_above_hull_meV_per_atom": 0, "magnetic_order": "none"}, "notes_on_the_results": {"notes": ["As cut, the slab seems to have an electric field inside, from a polar cut or from charge that passes between its sides, and it wasn't relaxed. Another termination of this face needn't have one. Such a field tilts a slab's levels, and makes its energy depend on its thickness. So its figures are unreliable, and none is given as a value.", "The remaining notes are on the crystal's structure and ground state.", "Learned potentials relaxed some other structures of this formula and put them higher, and DFT didn't calculate them, so one may still be lower."], "on_the_method": {"known_error": "None applies, since it gives no value."}}, "run_times": {"this_property": ["The learned potential PET-OMat, first guess at the structure, which DFT may not use (14 atoms): 10 s on 4 vCPUs (AMD EPYC).", "The learned potential PET-OMat, screening and relaxations of candidate slabs, 4 runs: from 93 s (at most 128 atoms, 1 face) to 9.6 min (at most 128 atoms, 13 faces) on 16 vCPUs (AMD EPYC), summing to 16 min.", "r²SCAN relaxation in a fixed cell, 8 runs (cell with vacuum): from 29 s (28 atoms, 16 k-points, 7 steps) to 1.7 min (140 atoms, 6 k-points, 6 steps) on 16 vCPUs (AMD EPYC), summing to 6.9 min.", "r²SCAN single point, 14 runs: from 15 s (56 atoms, 4 k-points, cell with vacuum) to 3.7 min (70 atoms, 88 k-points, cell with vacuum) on 16 vCPUs (AMD EPYC), summing to 11 min.", "r²SCAN single point, 5 runs: from 10 s (14 atoms, 4×4×4 k-mesh) to 33 s (28 atoms, 9 k-points, cell with vacuum) on 4 vCPUs, summing to 83 s.", "r²SCAN single point with band energies, 4 runs (cell with vacuum): from 61 s (42 atoms, 16 k-points, bands at 38 k-points) to 2.8 min (140 atoms, 6 k-points, bands at 14 k-points) on 16 vCPUs (AMD EPYC), summing to 6.6 min.", "r²SCAN single point with band energies, 2 runs (14 atoms, bands at 1 k-point): 9 s (36 k-points) and 12 s (90 k-points) on 4 vCPUs (AMD EPYC).", "HSE06 single point with band energies (14 atoms, 90 k-points, bands at 3 k-points): 20 s on 16 vCPUs (AMD EPYC).", "HSE06 single point, 4 runs (cell with vacuum): from 43 s (28 atoms, 9 k-points) to 2.8 min (84 atoms, 4 k-points) on 16 vCPUs (AMD EPYC), summing to 6.5 min.", "Together these used 13 vCPU-hours.", "These runs were for 5 cuts of its faces together."]}}